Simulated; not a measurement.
{"formula": "HgCdSe2", "space_group": "Cm", "property": "Raman spectrum", "method": {"name": "harmonic modes at Γ, from force constants by displacements in r²SCAN+rVV10, and Born charges and Raman tensors by perturbation theory in r²SCAN, with Placzek's formula for a powder's areas at 532 nm and 300 K, off resonance", "program": "The DFT code, with our own scripts for the modes, their symmetries and their areas", "known_error": "In our tests on 40 insulators, half of 110 measured Raman lines were met within 1.4%, and nine in ten within 7%."}, "notes": ["Strongest means of largest area. Widths aren't calculated, and a narrow line may stand taller.", "Only a few kinds of bond are examined in naming a mode's motion, so it may also stretch others.", "Stability away from Γ wasn't calculated.", "The values leave out spin–orbit coupling.", "The remaining notes are on the crystal's structure and ground state.", "The ground state's two gaps alone don't show whether spin–orbit coupling has inverted the bands."], "caution": "Some of these results are doubtful; see the notes after them.", "values": {"lines_allowed_by_symmetry": 21, "strongest_line_cm-1": null, "strongest_line_percent_of_area": null, "strongest_line_efficiency_1e-9_per_cm_per_sr": null, "total_efficiency_1e-9_per_cm_per_sr": null, "lines": [{"frequency_cm-1": 17, "symmetry": "A″", "area_percent_of_strongest": null, "kinetic_energy_and_motion": "Hg 82%, Se 18%"}, {"frequency_cm-1": 19, "symmetry": "A′", "area_percent_of_strongest": null, "kinetic_energy_and_motion": "Hg 68%, Se 20%"}, {"frequency_cm-1": 24, "symmetry": "A′", "area_percent_of_strongest": null, "kinetic_energy_and_motion": "Hg 40%, Cd 37%, Se 23%"}, {"frequency_cm-1": 26, "symmetry": "A″", "area_percent_of_strongest": null, "kinetic_energy_and_motion": "Cd 38%, Hg 38%, Se 24%"}, {"frequency_cm-1": 29, "symmetry": "A′", "area_percent_of_strongest": null, "kinetic_energy_and_motion": "Cd 41%, Hg 33%, Se 25%"}, {"frequency_cm-1": 33, "symmetry": "A″", "area_percent_of_strongest": null, "kinetic_energy_and_motion": "Cd 66%, Se 33%"}, {"frequency_cm-1": 98, "symmetry": "A′", "area_percent_of_strongest": null, "kinetic_energy_and_motion": "Hg 61%, Cd 29%"}, {"frequency_cm-1": 104, "symmetry": "A′", "area_percent_of_strongest": null, "kinetic_energy_and_motion": "Hg 51%, Cd 30%, Se 18%"}, {"frequency_cm-1": 115, "symmetry": "A′", "area_percent_of_strongest": null, "kinetic_energy_and_motion": "Cd 57%, Hg 23%, Se 20%"}, {"frequency_cm-1": 139, "symmetry": "A′", "area_percent_of_strongest": null, "kinetic_energy_and_motion": "Se 73%, Hg 18%; stretches Hg–Se"}, {"frequency_cm-1": 141, "symmetry": "A″", "area_percent_of_strongest": null, "kinetic_energy_and_motion": "Se 75%, Hg 19%; stretches Hg–Se"}, {"frequency_cm-1": 151, "symmetry": "A″", "area_percent_of_strongest": null, "kinetic_energy_and_motion": "Se 82%, Hg 16%; stretches Hg–Se"}, {"frequency_cm-1": 152, "symmetry": "A′", "area_percent_of_strongest": null, "kinetic_energy_and_motion": "Se 61%, Cd 35%; stretches Cd–Se and Hg–Se"}, {"frequency_cm-1": 158, "symmetry": "A′", "area_percent_of_strongest": null, "kinetic_energy_and_motion": "Se 71%, Cd 22%; stretches Hg–Se and Cd–Se"}, {"frequency_cm-1": 171, "symmetry": "A′", "area_percent_of_strongest": null, "kinetic_energy_and_motion": "Se 80%; stretches Cd–Se and Hg–Se"}, {"frequency_cm-1": 175, "symmetry": "A′", "area_percent_of_strongest": null, "kinetic_energy_and_motion": "Se 78%, Cd 21%; stretches Cd–Se"}, {"frequency_cm-1": 178, "symmetry": "A″", "area_percent_of_strongest": null, "kinetic_energy_and_motion": "Se 67%, Cd 32%; stretches Cd–Se"}, {"frequency_cm-1": 179, "symmetry": "A″", "area_percent_of_strongest": null, "kinetic_energy_and_motion": "Se 68%, Cd 32%; stretches Cd–Se"}, {"frequency_cm-1": 181, "symmetry": "A′", "area_percent_of_strongest": null, "kinetic_energy_and_motion": "Se 87%; stretches Cd–Se and Hg–Se"}, {"frequency_cm-1": 182, "symmetry": "A′", "area_percent_of_strongest": null, "kinetic_energy_and_motion": "Se 80%, Cd 19%; stretches Cd–Se"}, {"frequency_cm-1": 186, "symmetry": "A′", "area_percent_of_strongest": null, "kinetic_energy_and_motion": "Se 86%; stretches Cd–Se"}], "optical_modes_by_where_symmetry_allows_them": {"Raman and infrared": "14A′ + 7A″"}, "mean_electronic_permittivity": null}, "structure": {"cell": {"a": 16.008, "b": 4.331, "c": 7.487, "beta": 117.76}, "sites": [["Hg", "2a", 0, 0, 0], ["Hg", "2a", 0.249, 0, 0.5837], ["Cd", "2a", 0.4988, 0, 0.4993], ["Cd", "2a", 0.7498, 0, 0.0858], ["Se", "2a", 0.0607, 0, 0.3967], ["Se", "2a", 0.312, 0, 0.3114], ["Se", "2a", 0.563, 0, 0.8946], ["Se", "2a", 0.8118, 0, 0.8143]], "relaxed_in": "r²SCAN+rVV10", "starting_structure": "a calculated one from the Alexandria database"}, "ground_state": {"method": "r²SCAN+rVV10", "program": "dft", "energy_above_hull_meV_per_atom": 19, "magnetic_order": "none"}, "notes_on_the_results": {"notes": ["In r²SCAN+rVV10 the crystal has almost no gap, so any laser would be in resonance.", "In r²SCAN+rVV10 the least direct gap is only 0.17 eV, under our limit of 0.3 eV, below which the response to a field may not be converged.", "In r²SCAN+rVV10 the least direct gap is only 0.17 eV, under our limit of 0.7 eV, below which a response of third order depends strongly on the gap, and may not be converged. So the lines' areas, the permittivity and any longitudinal frequency are unsettled, and nothing that rests on them counts as a value.", "Its lines under 50 cm⁻¹ aren't counted among the strongest, in the shares or in the efficiencies. They lie close to the laser's own line, and their areas go nearly as the inverse square of an unsure frequency. As calculated, and in percent of the strongest line above 50 cm⁻¹, those areas are 24 at 17, 122 at 19, 386 at 24, 38 at 26, 74 at 29 and 103 at 33 cm⁻¹.", "By the unsettled areas, the line of largest area above 50 cm⁻¹, at 139 cm⁻¹ and of symmetry A′, has an efficiency of 1363 × 10⁻⁹ per cm and steradian, and 27% of the area of all the transverse lines above 50 cm⁻¹. Together, they have 5100 × 10⁻⁹ per cm and steradian.", "In the vibration at 139 cm⁻¹, with the largest move of an atom taken as 0.1 Å, the first-order changes of length include −0.03 to +0.06 Å for Cd–Se (2.64 to 2.65 Å long) and −0.08 to +0.12 Å for Hg–Se (2.66 to 2.67 Å long).", "For the three strongest lines above 50 cm⁻¹ by the unsettled areas, the sites with at least 15% of the kinetic energy are: Se4 (40%) and Se1 (29%) in the A′ line at 139 cm⁻¹; Hg1 (30%), Cd1 (22%) and Hg2 (21%) in the A′ line at 104 cm⁻¹; Hg2 (34%), Hg1 (27%) and Cd2 (18%) in the A′ line at 98 cm⁻¹. An element's sites are numbered in the structure's order.", "With a least direct gap of only 0.17 eV in r²SCAN+rVV10, the Raman strengths are rough, and in our test a gap of 1.2 eV gave ZnO the wrong strongest line. They grow fast as a gap narrows, so any error in the gap shows in them, and a laser of 2.33 eV that is near the real gap, or above it, gives other strengths, by resonance.", "The lowest frequency is too near zero to tell whether the crystal would distort, since for such a vibration a real one under 20 cm⁻¹ can't be told from an imaginary one.", "Polar modes are given at their transverse frequencies, with only the Raman area that is scattered within about 15 cm⁻¹ of those. Their longitudinal and oblique waves scatter at other frequencies, up to 192 cm⁻¹, and are left out of the lines, the total and the shares.", "The remaining notes are on the crystal's structure and ground state.", "In r²SCAN+rVV10, a gap as narrow as this crystal's is often half the real one, or less."]}, "run_times": {"this_property": ["r²SCAN+rVV10 finite-difference Γ-point phonons with their ground state, 2 runs (8 atoms): 4.2 min (200 k-points) and 21 min (648 k-points) on 16 vCPUs.", "r²SCAN DFPT permittivity and Born charges with their ground state (8 atoms, 200 k-points, 1,080-point k-mesh for the density and further k-points of its own for the field's response): 1.9 min on 16 vCPUs (AMD EPYC).", "r²SCAN DFPT Raman tensors and χ⁽²⁾ with their ground state (8 atoms, 108 k-points, 600-point k-mesh for the density and further k-points of its own for the field's response): 54 min on 16 vCPUs (Intel Xeon).", "Together these used 22 vCPU-hours."]}}